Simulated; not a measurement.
{"formula": "Ag2P3O9", "space_group": "P6_3/mcm", "property": "shifts of the vibrations at Γ with pressure", "method": {"name": "harmonic modes at Γ, from force constants by displacements in r²SCAN, in cells with 2% less and more volume, with the shape and atoms relaxed, in the same magnetic order", "program": "The DFT code, with our own scripts for the modes and their slopes", "known_error": "In our only test on a metal, Sb, the slope was nearly twice the measured one, while in 14 insulators without moments, half of 62 measured slopes, all under 10 cm⁻¹ per GPa, were met within 0.4."}, "notes": ["A Grüneisen parameter is −d ln ν/d ln V, and a slope is that times the frequency over the bulk modulus, both at zero pressure and 0 K.", "A line whose frequency is imaginary or zero is given no shift.", "In our tests, two codes' Grüneisen parameters differed by up to 0.15 for lines above 170 cm⁻¹, and mostly by up to 0.4 for those from 90 to 150, and none under 90 was compared. For a line near 90 cm⁻¹ that pressure softens fast, they were −5.9 and −4.4.", "A negative frequency is an imaginary one.", "The k-points can move a metal's low modes far: in our tests a denser mesh raised one by half in one metal, and made a large imaginary one real in another.", "The remaining notes are on the crystal's structure and ground state.", "Without a U, r²SCAN can turn an insulating oxide or halide with moments into a metal.", "r²SCAN can give a metal moments that are too large, or that the real one lacks, and can choose the wrong order."], "caution": "Some of these results are doubtful; see the notes after them.", "structure": {"cell": {"a": 6.63, "c": 9.698}, "sites": [["Ag", "4d", "1/3", "2/3", 0], ["P", "6g", 0.2579, 0, 0.25], ["O", "6g", 0.7821, 0, 0.25], ["O", "12k", 0.3732, 0, 0.1174]], "relaxed_in": "r²SCAN", "starting_structure": "a calculated one from the Alexandria database"}, "values": {"highest_mode_slope_cm-1_per_GPa": null, "highest_mode_gruneisen_parameter": null, "least_gruneisen_parameter_of_modes_from_50_cm-1": null, "modes": [{"frequency_cm-1": -81, "symmetry": "E1g", "allowed_in": "Raman", "gruneisen_parameter": null, "slope_cm-1_per_GPa": null, "kinetic_energy_and_motion": "O 96%; bends P₃O₉ groups"}, {"frequency_cm-1": -33, "symmetry": "E2u", "allowed_in": "neither Raman nor infrared", "gruneisen_parameter": null, "slope_cm-1_per_GPa": null, "kinetic_energy_and_motion": "O 65%, Ag 28%"}, {"frequency_cm-1": -17, "symmetry": "E2g", "allowed_in": "Raman", "gruneisen_parameter": null, "slope_cm-1_per_GPa": null, "kinetic_energy_and_motion": "O 63%, P 37%; shifts P₃O₉ groups"}, {"frequency_cm-1": 60, "symmetry": "A2g", "allowed_in": "neither Raman nor infrared", "gruneisen_parameter": null, "slope_cm-1_per_GPa": null, "kinetic_energy_and_motion": "Ag 85%"}, {"frequency_cm-1": 81, "symmetry": "B1g", "allowed_in": "neither Raman nor infrared", "gruneisen_parameter": null, "slope_cm-1_per_GPa": null, "kinetic_energy_and_motion": "Ag 99%"}, {"frequency_cm-1": 94, "symmetry": "E2u", "allowed_in": "neither Raman nor infrared", "gruneisen_parameter": null, "slope_cm-1_per_GPa": null, "kinetic_energy_and_motion": "O 50%, Ag 37%"}, {"frequency_cm-1": 105, "symmetry": "E1g", "allowed_in": "Raman", "gruneisen_parameter": null, "slope_cm-1_per_GPa": null, "kinetic_energy_and_motion": "Ag 65%, O 25%"}, {"frequency_cm-1": 106, "symmetry": "A2u", "allowed_in": "infrared", "gruneisen_parameter": null, "slope_cm-1_per_GPa": null, "kinetic_energy_and_motion": "O 96%; bends P₃O₉ groups"}, {"frequency_cm-1": 114, "symmetry": "B2g", "allowed_in": "neither Raman nor infrared", "gruneisen_parameter": null, "slope_cm-1_per_GPa": null, "kinetic_energy_and_motion": "O 70%, P 30%; shifts P₃O₉ groups"}, {"frequency_cm-1": 114, "symmetry": "B1u", "allowed_in": "neither Raman nor infrared", "gruneisen_parameter": null, "slope_cm-1_per_GPa": null, "kinetic_energy_and_motion": "Ag 100%"}, {"frequency_cm-1": 122, "symmetry": "B2u", "allowed_in": "neither Raman nor infrared", "gruneisen_parameter": null, "slope_cm-1_per_GPa": null, "kinetic_energy_and_motion": "O 63%, P 37%; turns P₃O₉ groups"}, {"frequency_cm-1": 123, "symmetry": "A2u", "allowed_in": "infrared", "gruneisen_parameter": null, "slope_cm-1_per_GPa": null, "kinetic_energy_and_motion": "Ag 49%, O 38%"}, {"frequency_cm-1": 124, "symmetry": "E2g", "allowed_in": "Raman", "gruneisen_parameter": null, "slope_cm-1_per_GPa": null, "kinetic_energy_and_motion": "Ag 99%"}, {"frequency_cm-1": 125, "symmetry": "B2g", "allowed_in": "neither Raman nor infrared", "gruneisen_parameter": null, "slope_cm-1_per_GPa": null, "kinetic_energy_and_motion": "O 97%; bends P₃O₉ groups"}, {"frequency_cm-1": 132, "symmetry": "E2u", "allowed_in": "neither Raman nor infrared", "gruneisen_parameter": null, "slope_cm-1_per_GPa": null, "kinetic_energy_and_motion": "O 68%, Ag 32%; bends P₃O₉ groups"}, {"frequency_cm-1": 140, "symmetry": "E1u", "allowed_in": "infrared", "gruneisen_parameter": null, "slope_cm-1_per_GPa": null, "kinetic_energy_and_motion": "Ag 51%, O 29%, P 19%"}, {"frequency_cm-1": 161, "symmetry": "E1g", "allowed_in": "Raman", "gruneisen_parameter": null, "slope_cm-1_per_GPa": null, "kinetic_energy_and_motion": "O 60%, Ag 31%; turns P₃O₉ groups"}, {"frequency_cm-1": 167, "symmetry": "A2g", "allowed_in": "neither Raman nor infrared", "gruneisen_parameter": null, "slope_cm-1_per_GPa": null, "kinetic_energy_and_motion": "O 51%, P 34%, Ag 15%; turns P₃O₉ groups"}, {"frequency_cm-1": 301, "symmetry": "E2g", "allowed_in": "Raman", "gruneisen_parameter": null, "slope_cm-1_per_GPa": null, "kinetic_energy_and_motion": "O 79%, P 20%; bends P₃O₉ groups"}, {"frequency_cm-1": 304, "symmetry": "E1u", "allowed_in": "infrared", "gruneisen_parameter": null, "slope_cm-1_per_GPa": null, "kinetic_energy_and_motion": "O 78%, P 22%; bends P₃O₉ groups"}, {"frequency_cm-1": 326, "symmetry": "B1u", "allowed_in": "neither Raman nor infrared", "gruneisen_parameter": null, "slope_cm-1_per_GPa": null, "kinetic_energy_and_motion": "O 93%; bends P₃O₉ groups"}, {"frequency_cm-1": 331, "symmetry": "E1g", "allowed_in": "Raman", "gruneisen_parameter": null, "slope_cm-1_per_GPa": null, "kinetic_energy_and_motion": "O 92%; bends P₃O₉ groups"}, {"frequency_cm-1": 334, "symmetry": "A1u", "allowed_in": "neither Raman nor infrared", "gruneisen_parameter": null, "slope_cm-1_per_GPa": null, "kinetic_energy_and_motion": "O 100%; bends P₃O₉ groups"}, {"frequency_cm-1": 336, "symmetry": "A1g", "allowed_in": "Raman", "gruneisen_parameter": null, "slope_cm-1_per_GPa": null, "kinetic_energy_and_motion": "O 92%; bends P₃O₉ groups"}, {"frequency_cm-1": 345, "symmetry": "B1g", "allowed_in": "neither Raman nor infrared", "gruneisen_parameter": null, "slope_cm-1_per_GPa": null, "kinetic_energy_and_motion": "O 99%; bends P₃O₉ groups"}, {"frequency_cm-1": 361, "symmetry": "E2g", "allowed_in": "Raman", "gruneisen_parameter": null, "slope_cm-1_per_GPa": null, "kinetic_energy_and_motion": "O 97%; bends P₃O₉ groups"}, {"frequency_cm-1": 366, "symmetry": "E2u", "allowed_in": "neither Raman nor infrared", "gruneisen_parameter": null, "slope_cm-1_per_GPa": null, "kinetic_energy_and_motion": "O 84%; bends P₃O₉ groups"}, {"frequency_cm-1": 375, "symmetry": "E1u", "allowed_in": "infrared", "gruneisen_parameter": null, "slope_cm-1_per_GPa": null, "kinetic_energy_and_motion": "O 98%; bends P₃O₉ groups"}, {"frequency_cm-1": 455, "symmetry": "E2u", "allowed_in": "neither Raman nor infrared", "gruneisen_parameter": null, "slope_cm-1_per_GPa": null, "kinetic_energy_and_motion": "O 80%, P 20%; bends P₃O₉ groups"}, {"frequency_cm-1": 456, "symmetry": "E1g", "allowed_in": "Raman", "gruneisen_parameter": null, "slope_cm-1_per_GPa": null, "kinetic_energy_and_motion": "O 71%, P 28%; bends P₃O₉ groups"}, {"frequency_cm-1": 469, "symmetry": "E1u", "allowed_in": "infrared", "gruneisen_parameter": null, "slope_cm-1_per_GPa": null, "kinetic_energy_and_motion": "O 63%, P 37%; bends P₃O₉ groups"}, {"frequency_cm-1": 470, "symmetry": "E2g", "allowed_in": "Raman", "gruneisen_parameter": null, "slope_cm-1_per_GPa": null, "kinetic_energy_and_motion": "O 60%, P 39%; bends P₃O₉ groups"}, {"frequency_cm-1": 481, "symmetry": "B2u", "allowed_in": "neither Raman nor infrared", "gruneisen_parameter": null, "slope_cm-1_per_GPa": null, "kinetic_energy_and_motion": "P 51%, O 49%; bends P₃O₉ groups"}, {"frequency_cm-1": 485, "symmetry": "A2g", "allowed_in": "neither Raman nor infrared", "gruneisen_parameter": null, "slope_cm-1_per_GPa": null, "kinetic_energy_and_motion": "O 52%, P 48%; bends P₃O₉ groups"}, {"frequency_cm-1": 503, "symmetry": "A2u", "allowed_in": "infrared", "gruneisen_parameter": null, "slope_cm-1_per_GPa": null, "kinetic_energy_and_motion": "O 80%, P 20%; bends P₃O₉ groups"}, {"frequency_cm-1": 521, "symmetry": "B2g", "allowed_in": "neither Raman nor infrared", "gruneisen_parameter": null, "slope_cm-1_per_GPa": null, "kinetic_energy_and_motion": "O 79%, P 21%; bends P₃O₉ groups"}, {"frequency_cm-1": 608, "symmetry": "B1u", "allowed_in": "neither Raman nor infrared", "gruneisen_parameter": null, "slope_cm-1_per_GPa": null, "kinetic_energy_and_motion": "O 92%; bends P₃O₉ groups"}, {"frequency_cm-1": 609, "symmetry": "A1g", "allowed_in": "Raman", "gruneisen_parameter": null, "slope_cm-1_per_GPa": null, "kinetic_energy_and_motion": "O 97%; bends P₃O₉ groups"}, {"frequency_cm-1": 623, "symmetry": "B1u", "allowed_in": "neither Raman nor infrared", "gruneisen_parameter": null, "slope_cm-1_per_GPa": null, "kinetic_energy_and_motion": "P 52%, O 48%; stretches P–O symmetrically"}, {"frequency_cm-1": 629, "symmetry": "A1g", "allowed_in": "Raman", "gruneisen_parameter": null, "slope_cm-1_per_GPa": null, "kinetic_energy_and_motion": "P 57%, O 43%; stretches P–O symmetrically"}, {"frequency_cm-1": 755, "symmetry": "E1u", "allowed_in": "infrared", "gruneisen_parameter": null, "slope_cm-1_per_GPa": null, "kinetic_energy_and_motion": "P 60%, O 40%; stretches P–O"}, {"frequency_cm-1": 755, "symmetry": "E2g", "allowed_in": "Raman", "gruneisen_parameter": null, "slope_cm-1_per_GPa": null, "kinetic_energy_and_motion": "P 61%, O 39%; stretches P–O"}, {"frequency_cm-1": 934, "symmetry": "A2g", "allowed_in": "neither Raman nor infrared", "gruneisen_parameter": null, "slope_cm-1_per_GPa": null, "kinetic_energy_and_motion": "O 88%; stretches P–O antisymmetrically"}, {"frequency_cm-1": 935, "symmetry": "B2u", "allowed_in": "neither Raman nor infrared", "gruneisen_parameter": null, "slope_cm-1_per_GPa": null, "kinetic_energy_and_motion": "O 88%; stretches P–O antisymmetrically"}, {"frequency_cm-1": 979, "symmetry": "E1u", "allowed_in": "infrared", "gruneisen_parameter": null, "slope_cm-1_per_GPa": null, "kinetic_energy_and_motion": "O 70%, P 30%; stretches P–O"}, {"frequency_cm-1": 992, "symmetry": "E2g", "allowed_in": "Raman", "gruneisen_parameter": null, "slope_cm-1_per_GPa": null, "kinetic_energy_and_motion": "O 72%, P 28%; stretches P–O"}, {"frequency_cm-1": 1058, "symmetry": "E1u", "allowed_in": "infrared", "gruneisen_parameter": null, "slope_cm-1_per_GPa": null, "kinetic_energy_and_motion": "O 90%; stretches P–O"}, {"frequency_cm-1": 1063, "symmetry": "E2g", "allowed_in": "Raman", "gruneisen_parameter": null, "slope_cm-1_per_GPa": null, "kinetic_energy_and_motion": "O 89%; stretches P–O"}, {"frequency_cm-1": 1097, "symmetry": "E2u", "allowed_in": "neither Raman nor infrared", "gruneisen_parameter": null, "slope_cm-1_per_GPa": null, "kinetic_energy_and_motion": "O 53%, P 47%; stretches P–O antisymmetrically"}, {"frequency_cm-1": 1119, "symmetry": "E1g", "allowed_in": "Raman", "gruneisen_parameter": null, "slope_cm-1_per_GPa": null, "kinetic_energy_and_motion": "O 56%, P 44%; stretches P–O antisymmetrically"}, {"frequency_cm-1": 1125, "symmetry": "B1u", "allowed_in": "neither Raman nor infrared", "gruneisen_parameter": null, "slope_cm-1_per_GPa": null, "kinetic_energy_and_motion": "O 66%, P 34%; stretches P–O symmetrically"}, {"frequency_cm-1": 1126, "symmetry": "B2g", "allowed_in": "neither Raman nor infrared", "gruneisen_parameter": null, "slope_cm-1_per_GPa": null, "kinetic_energy_and_motion": "O 54%, P 46%; stretches P–O antisymmetrically"}, {"frequency_cm-1": 1136, "symmetry": "A1g", "allowed_in": "Raman", "gruneisen_parameter": null, "slope_cm-1_per_GPa": null, "kinetic_energy_and_motion": "O 67%, P 33%; stretches P–O symmetrically"}, {"frequency_cm-1": 1164, "symmetry": "A2u", "allowed_in": "infrared", "gruneisen_parameter": null, "slope_cm-1_per_GPa": null, "kinetic_energy_and_motion": "O 55%, P 45%; stretches P–O antisymmetrically"}], "bulk_modulus_GPa": 78, "percent_change_of_axes_for_1_percent_of_volume": {"a": 0.23, "c": 0.54}}, "ground_state": {"method": "r²SCAN", "program": "dft", "energy_above_hull_meV_per_atom": 3, "magnetic_order": "ferromagnetic", "kind_of_order_is_decided_in_this_method": false}, "notes_on_the_results": {"notes": ["In frozen waves, with the same functional and other k-points, the mode nearest to the one at 81i cm⁻¹ lies at 66i, so that frequency is doubtful.", "In frozen waves, with the same functional and other k-points, the mode nearest to the one at 33i cm⁻¹ lies at 23i, so that frequency is doubtful.", "If it's really a metal, free electrons largely hide the infrared lines.", "An imaginary frequency means that in r²SCAN the crystal would distort along that vibration. Moving the atoms along the vibration at 81i cm⁻¹ would lower the space group to C2/c or C2/m, or further, depending on how its components are combined.", "No shift counts as a value, since the structure is unstable as calculated.", "Its harmonic spectrum, by frozen waves, has a mode of 67i cm⁻¹ at L, so the crystal may distort at 0 K, and all of this is for the undistorted structure. r²SCAN can invent an imaginary mode in a magnetic metal: in our test it gave a stable ferromagnet (hcp Co) a large one, in two programs.", "The remaining notes are on the crystal's structure and ground state.", "The magnetic order is undecided, since the lowest states are too close to rank with confidence.", "The Ag ions lie on a symmetry axis and, by a rough count from the net moment, may have their d level partly filled, and no run started from a Jahn–Teller distortion that alternates from ion to ion. So r²SCAN could have missed a gap that needs such a distortion, or an order of the orbitals or charges."]}, "run_times": {"this_property": ["r²SCAN relaxation in a fixed cell, 5 runs (28 atoms, 320 k-points, spin-polarised): from 24 s (1 step) to 66 s (5 steps) on 16 vCPUs (AMD EPYC), summing to 3.6 min.", "r²SCAN finite-difference Γ-point phonons with their ground state, 3 runs (28 atoms, 320 k-points, spin-polarised): 34 to 55 min each on 16 vCPUs (Intel Xeon), summing to 2.2 h.", "Together these used 36 vCPU-hours."]}}